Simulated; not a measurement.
{"formula": "Fe2Pd6Cu", "space_group": "Fmmm", "property": "magnetocrystalline anisotropy and orbital moments", "method": {"name": "r²SCAN with spin–orbit coupling, in the projected form, by second variation, summed by tetrahedra", "program": "dft", "known_error": "On 20 ferromagnetic metals in our tests, given their measured structures and orders, it had the measured easy direction for 16 and the anisotropy constant within a factor of two for 10, but another order can reverse its sign. r²SCAN has no unique form for spins that can tilt. On 60 random magnets with small cells, in the DFT code but with smearing, older PAW data and coarser k-meshes, the spin–orbit part in its multicollinear form, which we trust less, differed from the projected form's by a median of 21%, and had the other sign for 6. In the projected form, second variation came within 10% of self-consistent runs for 56 of the 58 of those that had both."}, "notes": ["The anisotropy is for 0 K, and includes the dipolar energy. We haven't tested the orbital moments against measurements.", "An element's sites are numbered as they come in the structure.", "The remaining notes are on the crystal's structure and ground state.", "r²SCAN can give a metal moments that are too large, or that the real one lacks, and can choose the wrong order."], "caution": "Some of these results are doubtful; see the notes after them.", "values": {"anisotropy_constant_MJ_per_m3": 0.0065, "anisotropy_energy_meV_per_magnetic_atom": 0.0026, "hard_axis": "b", "direction_is_clear_of_the_k_point_error": false, "spin_magnetisation_T": 0.8, "orbital_moments_μB": {"spins along c": {"Fe": 0.048, "Pd1": 0.032, "Pd2": 0.034, "Cu": 0.009}, "spins along a": {"Fe": 0.045, "Pd1": 0.031, "Pd2": 0.037, "Cu": 0.009}}}, "structure": {"cell": {"a": 3.986, "b": 10.681, "c": 11.931}, "sites": [["Fe", "8i", 0, 0, 0.3409], ["Pd", "8h", 0, 0.3406, 0], ["Pd", "16m", 0, 0.1536, 0.1688], ["Cu", "4a", 0, 0, 0]], "relaxed_in": "r²SCAN", "starting_structure": "a calculated one from the Alexandria database"}, "ground_state": {"method": "r²SCAN", "program": "dft", "energy_above_hull_meV_per_atom": 0, "magnetic_order": "ferromagnetic"}, "notes_on_the_results": {"notes": ["Spin–orbit coupling is added to the collinear state by second variation. In r²SCAN the spin moments within atomic spheres are Fe 3.51, Pd1 0.29, Pd2 0.32, Cu 0.10 μB. The magnetic atoms are taken to be those of Fe.", "The easiest direction comes out as c. Spins along a cost 0.0026 meV per magnetic atom more, and along b, the hardest, 0.2620. The barrier between the first two is K = 0.006 MJ/m³, to within about 0.051 from the k-points and how they are summed. K is too near its error, so which direction is easier isn't settled.", "In meV per magnetic atom, the energy along a less that along c is made of +0.0223 from spin–orbit coupling in second variation with smearing, −0.0157 from removing the smearing and −0.0040 from the dipolar fields between the atoms (without a sample's shape). Half the change in each element's spin–orbit energy is Fe +0.0465, Pd −0.0097, Cu −0.0030. That splits what two elements cause together equally between them, and would add up to the first part if second order were exact. Here the shares add up to +0.0338, which is far from it, so they are at best a rough guide to which element causes the anisotropy.", "Orbital moments are means over a site's atoms, projected on orthogonalised (Löwdin) atomic orbitals, in second variation, and positive where parallel to the atom's spin.", "The anisotropy field 2|K|/M would be 0.0203 T and the hardness 0.11, but no field, magnetic hardness or energy product is given as a value, since K's sign isn't settled.", "The dipolar part is summed over the spin density of the run without spin–orbit coupling. It leaves out each atom's field on itself, taking an atom to be all the points that lie nearest to it.", "In its projected form, r²SCAN sees the spin density only along the direction that is being tested, so a tilt of the spins away from that direction has no exchange field.", "The finest k-mesh has 3,000 points. The directions' energies are summed on it by tetrahedra, which have no smearing but converge more slowly with the k-mesh. The density, the spin and orbital moments and the elements' shares have a Gaussian smearing of 0.1 eV. The PAW data and the cutoff, of 561 eV, are the defaults of the DFT code."]}, "run_times": {"this_property": ["r²SCAN single point (9 atoms, 375 k-points, spin-polarised): 30 s on 4 vCPUs (Intel Xeon).", "NumPy and SciPy, dipolar sum over the spin density: 9 s on 4 vCPUs (Intel Xeon).", "r²SCAN single point with force-theorem magnetic anisotropy, continued from the converged state (9 atoms, 375 k-points, 3,000-point k-mesh for the non-self-consistent bands, spin-polarised): 5.2 min on 4 vCPUs (Intel Xeon).", "Together these used 23 vCPU-minutes."]}}